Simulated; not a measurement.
{"formula": "CaMo6S8", "space_group": "R-3", "property": "orbital make-up of the electronic states", "method": {"name": "r²SCAN, with Löwdin's projections of the states", "program": "our DFT code", "known_error": "In our tests on 61 crystals, our DFT code and VASP agreed within 0.05 eV on a centre and 1 point on a share nine times in ten, but another choice of orbitals often changes a share by 10 to 60% of itself, and typically moves a centre by 0.1 eV, or by 0.3 for an early metal's d and 0.7 for a metal's p."}, "notes": ["Our DFT code projects the states on free atoms' orbitals, made orthogonal by Löwdin's method, and our own script averages over energy, so counts and shares are approximate.", "A shell's centre is the mean energy of the middle 80% of its filled states, over all its element's atoms, and its marks are the means around their 10% and 90% points. Its count includes its share of the bonds, so a formally empty shell has one too.", "Energies are from the Fermi level, and states are counted down to −17 eV. A shell may have gaps between its marks, so its centre is a mean and needn't be a level. Weight in a distant band can pull a mark far out, and the centre too.", "Densities of states are of both spins, and are converged to about 5%, except beside narrow peaks and in dips. Those at the Fermi level are averaged over about 0.1 eV, so beside a steep edge they take in its tail.", "The rest of the states lies in shells that aren't named, such as most elements' outer s, or in no orbital, as between the atoms. Most metals' empty p shells aren't projected on, so their neighbours' counts and shares take in part of that weight.", "The empty d shell of Ca is projected on for the shares, and not for the counts.", "The d shell of Ca is wide enough to take in part of the neighbours' states, so its weight at the Fermi level can be too high."], "values": {"filled_shells": {"Mo 4d": {"electrons_per_atom": 5.1, "centre_eV": -2.62, "lower_mark_eV": -6.9, "upper_mark_eV": -0.4}, "S 3p": {"electrons_per_atom": 4.6, "centre_eV": -3.73, "lower_mark_eV": -5.7, "upper_mark_eV": -1.4}}, "states_at_the_fermi_level_per_eV_per_atom": 0.68, "mean_states_per_eV_per_atom_in_ranges_from_the_fermi_level": {"−1.5 to 0 eV": 0.71, "−0.3 to 0 eV": 0.66, "0 to 0.3 eV": 0.43, "0 to 1.5 eV": 0.091}, "shares_at_the_fermi_level_percent": {"Mo 4d": 67, "S 3p": 26, "Ca 3d": 1, "the rest": 5}, "states_at_the_fermi_level_per_eV_per_atom_of_its_element": {"Ca 3d": 0.14, "Mo 4d": 1.15, "S 3p": 0.34}}, "structure": {"cell": {"a": 9.242, "c": 11.374}, "sites": [["Ca", "3a", 0, 0, 0], ["Mo", "18f", 0.0158, 0.1728, 0.4024], ["S", "6c", 0, 0, 0.2396], ["S", "18f", 0.0068, 0.3777, 0.251]], "relaxed_in": "r²SCAN", "starting_structure": "a calculated one from the Materials Project"}, "ground_state": {"method": "r²SCAN", "program": "our DFT code", "energy_above_hull_meV_per_atom": 0, "magnetic_order": "none"}, "notes_on_the_results": {"notes": ["Within 1.5 eV of the Fermi level the density of states, per eV and atom and averaged over about 0.1 eV, is highest (1.06) at −1.25 eV. It stays above half of that from −1.38 to −0.63 eV. Unaveraged, it is under 0.002, as in a gap or a very light band, from about +0.38 to +1.68 eV.", "The remaining notes are on the crystal's structure and ground state.", "The ground state's Fermi level lies about 0.3 eV below a gap of about 1.3 eV, with 2 holes between them for every 15 atoms."]}, "run_times": {"this_property": ["Our DFT code, r²SCAN single point with density of states, 2 runs (15 atoms, 6×6×6 k-mesh, 10×10×10 k-mesh for the density of states): 28 s each on 16 vCPUs (AMD EPYC).", "Of these, the runs added for the analysis of the shells (methods run: r²SCAN) used 7.5 vCPU-minutes.", "Of these, the runs added for the analysis of the Fermi level (methods run: r²SCAN) used 7.5 vCPU-minutes.", "A calculation may also rest on runs that weren't added for it."]}}